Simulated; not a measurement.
{"formula": "Cs3UF6", "space_group": "C2/m", "property": "relaxed structure and formation energy", "method": {"name": "r²SCAN+U (U = 1 eV on uranium)", "program": "dft", "known_error": "On oxides and halides of Ce and uranium in our tests, it missed measured formation enthalpies by 0.04 eV per atom on average."}, "notes": ["A learned potential took the relaxation's first steps, and DFT finished it. No distortion of lower symmetry was looked for, except any that an order of spins or orbitals brings, so the crystal may be unstable against one.", "The values with spin–orbit coupling rest on a further run, with no atom moved and the spins started along c. All the others leave it out.", "The hull is built from a list of measured and predicted phases of these elements, in the same method. Most of those were relaxed by a learned potential and then loosely by DFT, which in a few left the potential's cell as it was.", "The energies of the metals with a U, and of O₂, F₂ and Cl₂, each have a shift that is fitted to measured formation enthalpies.", "In our tests on fluorides of Cr and Co, the method favoured the metal's higher valence by about 0.2 eV per metal atom, which bears on the energy above the hull.", "A label such as Cs1 counts that element's sites, in the structure's order.", "The formation energy is relative to bcc Cs, uranium's fitted energy and F₂'s fitted energy.", "The moments on uranium are the spins alone, without the orbital moment, which opposes the spin and is usually as large or larger. The real moments on uranium, and their order, may be quite different, or they may vanish.", "Uranium has no stable isotope, so this crystal is radioactive.", "Its two gaps alone don't show whether spin–orbit coupling has inverted the bands.", "The formation energy isn't corrected for spin–orbit coupling.", "In our tests on UO₂, CeO₂ and CeF₃, the gap in r²SCAN+U was about 1 to 3 eV too narrow (against the measured gaps in Chen and Kaltsoyannis, J. Phys. Chem. C 126, 11426, 2022; Lukens et al., Chemical Science, 2023; and Itoh et al., Journal of Luminescence, 2009).", "With spin–orbit coupling a gap in r²SCAN+U is usually too narrow, unless the bands are inverted, so it needn't be nearer the real one than the gap without.", "r²SCAN+U can choose the wrong magnetic order, or give one to a crystal that really has none."], "caution": "Some of these results are doubtful; see the notes after them.", "structure": {"cell": {"a": 12.098, "b": 7.026, "c": 7.231, "beta": 123.91}, "sites": [["Cs", "2a", 0, 0, 0], ["Cs", "4i", 0.2456, 0, 0.7276], ["U", "2d", 0, 0.5, 0.5], ["F", "4i", 0.2879, 0, 0.1717], ["F", "8j", 0.0701, 0.2698, 0.3551]], "relaxed_in": "r²SCAN+U (U = 1 eV on uranium)", "before_relaxation": {"source": "a calculated one from the Alexandria database", "space_group": "C2/m", "cell": {"a": 12.346, "b": 7.152, "c": 7.269, "beta": 124.06}, "sites": [["Cs", "2a", 0, 0, 0], ["Cs", "4i", 0.2468, 0, 0.7283], ["U", "2d", 0, 0.5, 0.5], ["F", "4i", 0.2924, 0, 0.1806], ["F", "8j", 0.0678, 0.2756, 0.3571]]}}, "values": {"formation_energy_eV_per_atom": -3.334, "energy_above_hull_meV_per_atom": 19, "band_gap_eV": 0.65, "gap_is_direct": true, "least_direct_gap_eV": 0.65, "density_g_per_cm3": 4.89, "volume_Å3_per_atom": 25.5, "magnetic_order": "ferromagnetic", "kind_of_order_is_decided_in_this_method": false, "net_moment_μB_per_formula_unit": 3.0, "band_gap_with_spin_orbit_eV": 0.39, "dimensions_of_bonding": 3, "is_polar": false, "nearest_neighbours_Å": {"U–F": 2.33, "Cs–F": 2.91}, "neighbours": {"Cs1": "6 F (4 at 2.91 and 2 at 2.97 Å) [CsF₆ octahedron, angles 81 to 99°]", "Cs2": "7 F (5 at 2.96 to 3.07 and 2 at 3.66 Å) [2 more F at 4.00 Å]", "U": "6 F at 2.33 Å [UF₆ octahedron]", "F1": "1 U at 2.33 Å and 4 Cs (1 at 2.96, 1 at 2.97 and 2 at 3.66 Å)", "F2": "1 U at 2.33 Å and 3 Cs (1 at 2.91, 1 at 3.00 and 1 at 3.07 Å)"}, "lowest_mixture_of_other_formulas": [{"formula": "CsUF4", "space_group": "Pnma", "share_of_atoms": 0.6, "formation_energy_eV_per_atom": -3.676, "structure_is_from": "our own calculations"}, {"formula": "CsF", "space_group": "Fm-3m", "share_of_atoms": 0.4, "formation_energy_eV_per_atom": -2.867, "structure_is_from": "the Materials Project"}], "energy_above_that_mixture_meV_per_atom": 19}, "notes_on_the_results": {"notes": ["The lowest orders that were compared lie within 1 meV per magnetic atom of each other, so in this method the crystal would order only below about 10 K, if at all, unless other pairs of spins couple more strongly.", "Another structure of this formula, one from the Materials Project in space group I4/mmm, lies 82 meV per atom above the crystal.", "The magnetic order is undecided, since the lowest states are too close to rank with confidence.", "Occupations of the f shells' natural orbitals, out of 1 for each spin, with U = 1 eV on uranium: U, majority 1.00 × 3, 0.05 × 2, 0.04, 0.00 and minority 0.04 × 3, 0.02 × 2, 0.01, 0.00. These 5f orbitals are found without spin–orbit coupling, which would mix them, so the real states are combinations of them.", "The electrons with a U may settle in several states, and this is the lowest that a search found in this cell.", "The band gap is direct, at Γ. Both edges of the gap belong to the majority spin. The valence bands are as high at the zone-boundary point k = (0.5, 0.5, 0), to within 0.01 eV. Here k is in the reciprocal axes of the conventional cell."]}, "run_times": {"relaxation_and_ground_state": ["The learned potential PET-OMat, first guess at the structure, which DFT may not use (10 atoms): 7 s on 4 vCPUs (Intel Xeon).", "r²SCAN+U single point, 11 runs: from 21 s (10 atoms, 24 k-points, spin-polarised, light settings) to 89 s (20 atoms, 24 k-points, spin-polarised, light settings) on 4 vCPUs, summing to 7.9 min.", "r²SCAN+U single point, 6 runs (spin-polarised): from 14 s (20 atoms, 24 k-points, light settings) to 43 s (20 atoms, 81 k-points) on 16 vCPUs, summing to 2.4 min.", "r²SCAN+U search for the lowest filling of the orbitals, 2 runs (10 atoms, spin-polarised, light settings): 15 s (12 k-points) and 38 s (2×2×2 k-mesh) on 4 vCPUs (Intel Xeon).", "r²SCAN+U relaxation (10 atoms, 4×4×4 k-mesh, spin-polarised, 7 steps): 2.3 min on 16 vCPUs (Intel Xeon).", "r²SCAN+U single point with band energies, 2 runs (10 atoms, 162 k-points, spin-polarised): 19 s (bands at 13 k-points) and 50 s (bands at 161 k-points) on 16 vCPUs.", "r²SCAN+U single point with band energies (10 atoms, 48 k-points, bands at 12 k-points, spin-polarised): 58 s on 4 vCPUs (Intel Xeon).", "r²SCAN+U+SOC single point with band energies, 2 runs (10 atoms, 48 k-points): 76 s (bands at 12 k-points) and 5.2 min (with a search for the band edges over many further k-points) on 16 vCPUs (Intel Xeon).", "Together these used 4.0 vCPU-hours."]}}